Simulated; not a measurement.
{"formula": "S", "space_group": "P3_221", "property": "band gap", "method": {"name": "HSE06, without phonons or spin–orbit coupling, but for the values that name the coupling", "program": "dft", "known_error": "In our tests on 150 semiconductors to which it gave 1 to 4 eV, HSE06 missed the measured gap by 0.3 eV on average, and was up to about 1 eV too narrow in ionic ones."}, "notes": ["HSE06's band edges were sought on its k-mesh, at points where the ground state's bands lie at or near their edges, and where its own levels pointed to a narrower gap. So a place that symmetry doesn't fix is usually taken from those bands, and is only rough.", "Coordinates of k are in the reciprocal axes of the conventional cell.", "The remaining notes are on the crystal's structure and ground state.", "Another structure of this formula, a measured one (COD 9011362) in space group Fddd, made of separate S₈ molecules, lies 23 meV per atom below the crystal."], "structure": {"cell": {"a": 7.526, "c": 4.369}, "sites": [["S", "3a", 0.1132, 0, "2/3"], ["S", "6c", 0.2341, 0.6889, 0.0955]], "relaxed_in": "r²SCAN+rVV10", "starting_structure": "a calculated one from the Materials Project"}, "values": {"band_gap_eV": 2.94, "gap_type": "indirect", "valence_top_at": "near k = (0, 0, 0.33)", "conduction_bottom_at": "L", "least_direct_gap_eV": 3.12, "least_direct_gap_at": "L", "band_gap_with_spin_orbit_eV": 2.91}, "measured": ["Measured on S (Fddd): band gap 2.6 eV (300 K).", "Measured on S (Fddd): band gap 2.5 eV.", "Measured on S (orthorhombic, Fddd): band gap 2.6 eV."], "ground_state": {"method": "r²SCAN+rVV10", "program": "dft", "energy_above_hull_meV_per_atom": 23, "band_gap_eV": 2.13, "magnetic_order": "none"}, "notes_on_the_results": {"notes": ["The gap with spin–orbit coupling is HSE06's, less the 0.03 eV that the coupling takes from the gap in r²SCAN on this structure."]}, "run_times": {"this_property": ["HSE06 single point with band energies (9 atoms, 45 k-points, bands at 5 k-points): 38 s on 16 vCPUs (Intel Xeon).", "r²SCAN single point, 2 runs (9 atoms): 4 s (45 k-points) and 10 s (243 k-points) on 4 vCPUs (Intel Xeon).", "r²SCAN single point with band energies, 3 runs (9 atoms, 45 k-points): from 10 s (bands at 18 k-points) to 22 s (bands at 44 k-points) on 4 vCPUs (Intel Xeon), summing to 51 s.", "r²SCAN+SOC single point with band energies (9 atoms, 45 k-points, with a search for the band edges over many further k-points): 44 s on 16 vCPUs (AMD EPYC).", "Together these used 26 vCPU-minutes.", "Of these, the runs added for a study of the band edges with spin–orbit coupling (methods run: r²SCAN, r²SCAN+SOC) used 16 vCPU-minutes.", "A calculation may also rest on runs that weren't added for it."]}}